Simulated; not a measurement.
{"formula": "Ra2MgSb2", "space_group": "Ibam", "property": "electric field gradients and quadrupole couplings", "method": {"name": "r²SCAN+rVV10", "program": "dft", "known_error": "In our tests on 74 crystals, 83 quadrupole couplings of various elements lay typically 10% from the measured ones, and within 25% four times in five, though small ones can be far off."}, "notes": ["The gradients are for atoms at rest. Vzz is the tensor's principal value of largest size. A coupling is the size of eQVzz/h, for the isotope's tabulated quadrupole moment Q (Stone, IAEA, INDC(NDS)-0833, 2021).", "Spin–orbit coupling is left out, which can move the gradients at and beside Sb. In our tests it moved some heavy elements' by next to nothing, and Bi's in Bi₂Se₃ by over half.", "We haven't compared a gradient at Ra with measurement, so the known error doesn't cover it.", "The remaining notes are on the crystal's structure and ground state.", "Nearly all the compounds of Ra from which the hull is built are copies of like elements' compounds, so a missing competing phase is likelier than usual.", "Without spin–orbit coupling, a narrow gap in r²SCAN+rVV10 of a compound of Sb, Te, Hg or Tl can be too wide as well as too narrow."], "caution": "Some of these results are doubtful; see the notes after them.", "structure": {"cell": {"a": 7.582, "b": 14.663, "c": 7.174}, "sites": [["Ra", "8j", 0.1871, 0.3584, 0], ["Mg", "4a", 0, 0, 0.25], ["Sb", "8j", 0.2083, 0.1106, 0]], "relaxed_in": "r²SCAN+rVV10", "starting_structure": "a guess, made by putting other elements into another crystal's structure, with its cell estimated from like compounds, by learned potentials and a fit to DFT's volumes"}, "values": {"sites": {"Ra": {"Vzz_1e21_V_per_m2": -8.0, "asymmetry": 0.04}, "Mg": {"Vzz_1e21_V_per_m2": -0.156, "asymmetry": 0.51, "isotope": "25Mg", "quadrupole_coupling_size_MHz": 0.748, "highest_NQR_line_MHz": 0.214}, "Sb": {"Vzz_1e21_V_per_m2": -4.58, "asymmetry": 0.81, "Vzz_axis": "at 86° to its shortest bond (to Mg)", "isotope": "121Sb", "quadrupole_coupling_size_MHz": 60.1, "highest_NQR_line_MHz": 16.4}}}, "ground_state": {"method": "r²SCAN+rVV10", "program": "dft", "energy_above_hull_meV_per_atom": 0, "magnetic_order": "none"}, "notes_on_the_results": {"notes": ["By Löwdin's projections, Sb's p orbital along the axis of Vzz holds 1.43 electrons, and the two across it 1.41 each on average. These counts move charge from anions to cations, so they compare only between sites with like neighbours, and to about 0.03 electron. In our tests an imbalance of under 0.2 electron followed the gradient poorly.", "Where the asymmetry is near 1, Vzz's sign and axis say little."]}, "run_times": {"this_property": ["r²SCAN+rVV10 single point with electric field gradients (10 atoms, 96 k-points): 43 s on 4 vCPUs (Intel Xeon).", "r²SCAN+rVV10 single point (10 atoms, 96 k-points): 53 s on 4 vCPUs (Intel Xeon).", "Together these used 6.4 vCPU-minutes."]}}